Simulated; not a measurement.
{"formula": "Pd6In2As", "space_group": "P-62m", "property": "plasma frequency and Fermi velocity", "method": {"name": "r²SCAN", "program": "The DFT code and BoltzTraP2 26.3.1", "known_error": "In our tests on 28 metals, its plasma frequencies missed the measured ones by 13% in the median and were mostly too high, most of all in the magnets Fe and FeSn, at 1.7 and 2.6 times the measured."}, "notes": ["BoltzTraP2 interpolated the bands from 140 irreducible k-points. The sums over the Fermi surface are at 300 K, without spin–orbit coupling. The plasma frequency is Drude's, unscreened. All electrons are taken to have one mean free path λ, which isn't calculated. Correlations that make electrons heavier are left out."], "structure": {"cell": {"a": 7.076, "c": 3.419}, "sites": [["Pd", "3f", 0.254, 0, 0], ["Pd", "3g", 0.6129, 0, 0.5], ["In", "2c", "1/3", "2/3", 0], ["As", "1b", 0, 0, 0.5]], "relaxed_in": "r²SCAN", "starting_structure": "a calculated one from the Alexandria database"}, "values": {"plasma_frequency_eV": 4.61, "rms_fermi_velocity_1e5_m_per_s": 6.23, "resistivity_times_mean_free_path_1e-16_ohm_m2": 15.2, "lowest_plasma_frequency_eV": 4.27, "highest_plasma_frequency_eV": 5.23, "resistivity_times_mean_free_path_along_best_axis_1e-16_ohm_m2": 11.9, "resistivity_times_mean_free_path_along_worst_axis_1e-16_ohm_m2": 17.7}, "ground_state": {"method": "r²SCAN", "program": "dft", "energy_above_hull_meV_per_atom": 45, "magnetic_order": "none"}, "notes_on_the_results": {"notes": ["The plasma frequency is 4.27 eV in the ab plane and 5.23 along c, with a root mean square of 4.61. On their own k-mesh, these sums have 0.35 states per eV and atom at the Fermi level.", "The resistivity times λ is 17.7 × 10⁻¹⁶ Ω m² in the ab plane and 11.9 along c, with a harmonic mean of 15.2."]}, "run_times": {"this_property": ["r²SCAN single point with band energies (9 atoms, 432 k-points, bands at 64 k-points): 30 s on 4 vCPUs (AMD EPYC).", "r²SCAN single point with band energies, 2 runs (9 atoms, 432 k-points): 14 s (bands at 140 k-points) and 25 s (bands at 320 k-points) on 16 vCPUs (AMD EPYC).", "BoltzTraP2, band interpolation and Boltzmann transport, 2 runs (9 atoms, 6 bands): 9 s (140 irreducible k-points) and 10 s (64 irreducible k-points) on 4 vCPUs (AMD EPYC).", "Together these used 14 vCPU-minutes."]}}